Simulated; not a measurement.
{"series": "Co adatoms on metals' hcp (10-10) faces", "what_changes": "the substrate's metal", "about": "These values are gathered from the members' own records, and the series may have further members that aren't given here. A pair of members is compared in the methods that have both. The methods disagree on it if two put it in opposite orders, each by more than any stated margin, and it's otherwise too close to tell if one is within that margin. Signs are counted likewise. A percentage is null where the mean size is within the margin. Agreement between methods doesn't show that they're right.", "quantities": [{"quantity": "barrier for hopping, in the easiest direction, in eV", "methods_and_checks": ["Plane-wave PAW in the DFT code. Sites and paths were searched on a learned potential that was corrected to each member's first method, and were converged in every semilocal one, while any hybrid's values are single points. A barrier for hopping is the highest saddle on the lowest route that was found from the adatom's lowest site to a copy of it, less that site's energy. On flat faces, mostly of metals, r²SCAN+rVV10's barriers have a median error of 26% against 87 measurements, which misses our mark of 20%."], "members": [{"member": "Co(10-10)", "RPBE": 0.159, "r²SCAN+rVV10": 0.032}, {"member": "Ru(10-10)", "note": "Its own record lists a doubt.", "PBEsol": 0.412, "RPBE": 0.368}]}, {"quantity": "barrier for hopping, in any other direction, in eV", "methods_and_checks": ["Plane-wave PAW in the DFT code. Sites and paths were searched on a learned potential that was corrected to each member's first method, and were converged in every semilocal one, while any hybrid's values are single points. A barrier for hopping is the highest saddle on the lowest route that was found from the adatom's lowest site to a copy of it, less that site's energy. On flat faces, mostly of metals, r²SCAN+rVV10's barriers have a median error of 26% against 87 measurements, which misses our mark of 20%."], "members": [{"member": "Co(10-10)", "RPBE": 0.907, "r²SCAN+rVV10": 1.018}, {"member": "Ru(10-10)", "note": "Its own record lists a doubt.", "PBEsol": 1.052, "r²SCAN+rVV10": 1.056, "RPBE": 0.866}], "agreement": {"margin": 0.02, "r²SCAN+rVV10 against RPBE": {"on_each_member's_sign": {"agree": 2, "disagree": 0}, "on_each_pair's_order": {"agree": 0, "disagree": 1}, "mean_difference": 0.151, "mean_absolute_difference_as_percent_of_the_mean_size": 17.0, "mean_absolute_difference_in_changes_between_members_as_percent_of_their_mean_size": 192.7}}}, {"quantity": "adsorption energy, in eV", "methods_and_checks": ["Plane-wave PAW in the DFT code. Sites and paths were searched on a learned potential that was corrected to each member's first method, and were converged in every semilocal one, while any hybrid's values are single points. An adsorption energy is from the clean slab and the free atom, and is negative where the atom binds. Against 26 measured adsorption energies of metal atoms, nearly all on metals, r²SCAN+rVV10's median error is 26% (0.53 eV; always guessing the measured median gives 15%), and it binds too strongly in 21. That misses our mark of 10%."], "members": [{"member": "Co(10-10)", "RPBE": -3.707, "r²SCAN+rVV10": -4.239}, {"member": "Ru(10-10)", "note": "Its own record lists a doubt.", "PBEsol": -5.21, "r²SCAN+rVV10": -4.466, "RPBE": -3.886}], "agreement": {"margin": 0.02, "all methods": {"on_each_member's_sign": {"agree": 2, "disagree": 0}, "on_each_pair's_order": {"agree": 1, "disagree": 0}}, "r²SCAN+rVV10 against RPBE": {"on_each_member's_sign": {"agree": 2, "disagree": 0}, "on_each_pair's_order": {"agree": 1, "disagree": 0}, "mean_difference": -0.556, "mean_absolute_difference_as_percent_of_the_mean_size": 14.6, "mean_absolute_difference_in_changes_between_members_as_percent_of_their_mean_size": 26.8}}}]}